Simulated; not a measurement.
{"formula": "LiCo2P3O10", "space_group": "P2_1/m", "property": "relaxed structure and formation energy", "method": {"name": "r²SCAN+U (U = 2.3 eV on Co)", "program": "dft", "known_error": "On oxides and halides with a U in our tests, it missed measured formation enthalpies by 0.03 eV per atom and volumes by 1% on average. Its competing phases and elements may have used any of our builds. Put on one zero, their energies agreed within 0.13 meV per atom in nine of ten, but about one magnetic run in fifty ended in another state."}, "notes": ["A learned potential took the relaxation's first steps, and DFT finished it. No distortion of lower symmetry was looked for, except any that an order of spins or orbitals brings, so the crystal may be unstable against one.", "The hull is built from a list of measured and predicted phases of these elements, in the same method. Most of those were relaxed by a learned potential and then loosely by DFT, which in a few left the potential's cell as it was.", "The energies of the metals with a U, and of O₂, F₂ and Cl₂, each have a shift that is fitted to measured formation enthalpies.", "A label such as P1 counts that element's sites, in the structure's order.", "The formation energy is relative to bcc Li, Co's fitted energy, black P (measured enthalpies usually start from red P or else from white P, which lies higher) and O₂'s fitted energy.", "Our list of phases has no other structure of this formula, so none was compared.", "Its gap is called direct or indirect in the zone of the magnetic cell, which is twice as large as the crystal's primitive cell and folds its bands.", "In our tests on oxides, the gap in r²SCAN with a U missed measured ones by 0.5 eV on average, and was about as often too wide as too narrow.", "r²SCAN+U can choose the wrong magnetic order, or give one to a crystal that really has none."], "caution": "Some of these results are doubtful; see the notes after them.", "values": {"formation_energy_eV_per_atom": -2.27, "energy_above_hull_meV_per_atom": 0, "band_gap_eV": 3.56, "gap_is_direct": false, "least_direct_gap_eV": 3.58, "density_g_per_cm3": 3.61, "volume_Å3_per_atom": 10.87, "magnetic_order": "antiferromagnetic", "kind_of_order_is_decided_in_this_method": true, "net_moment_μB_per_formula_unit": 0.0, "dimensions_of_bonding": 3, "is_polar": false, "nearest_neighbours_Å": {"P–O": 1.5, "Li–O": 1.98, "Co–O": 2.06}, "neighbours": {"Li": "4 O (2 at 1.98 and 2 at 2.09 Å) [LiO₄ square, angles 83 to 97°]", "Co": "6 O at 2.06 to 2.17 Å [CoO₆ octahedron, angles 80 to 111°]", "P1, P2 and P3": "4 O at 1.50 to 1.63 Å", "O1, O4 and O6": "1 P at 1.52 Å and 2 Co at 2.06 to 2.17 Å", "O2 and O3": "2 P at 1.57 to 1.63 Å (125 to 144° apart)", "O5 and O7": "1 P at 1.50 to 1.52 Å, 1 Co at 2.09 to 2.11 Å and 1 Li at 1.98 to 2.09 Å"}, "shortest_distances_of_other_pairs_Å": {"Li–Co": 3.06, "Co–Co": 3.07}, "lowest_mixture_of_other_formulas": [{"formula": "Li2Co3(P2O7)2", "space_group": "P2_1/c", "share_of_atoms": 0.479, "formation_energy_eV_per_atom": -2.275, "structure_is_from": "the Materials Project"}, {"formula": "LiCoP3O9", "space_group": "P2_12_12_1", "share_of_atoms": 0.292, "formation_energy_eV_per_atom": -2.354, "structure_is_from": "the Materials Project"}, {"formula": "Co2P2O7", "space_group": "P2_1/c", "share_of_atoms": 0.229, "formation_energy_eV_per_atom": -2.133, "structure_is_from": "the Materials Project"}], "energy_above_that_mixture_meV_per_atom": -4}, "measured": ["Measured at 298 K: a = 4.655 Å, b = 8.565 Å, c = 9.103 Å and β = 97.80° (Erragh et al., Acta Crystallographica C, 1996; COD 2005225). The relaxed volume is 3.2% smaller. In the measured cell, the relaxed fractional coordinates put every atom within 0.03 Å of its measured place.", "Measured: volume 10.77 Å³/atom (293 K, diffraction).", "Measured: volume 11.24 Å³/atom (298 K, diffraction)."], "structure": {"cell": {"a": 4.595, "b": 8.486, "c": 9.008, "beta": 97.86}, "sites": [["Li", "2a", 0, 0, 0], ["Co", "4f", 0.0368, 0.0692, 0.3356], ["P", "2e", 0.3302, 0.25, 0.8226], ["P", "2e", 0.4593, 0.25, 0.1428], ["P", "2e", 0.6041, 0.25, 0.5376], ["O", "2e", 0.2997, 0.25, 0.447], ["O", "2e", 0.5534, 0.25, 0.975], ["O", "2e", 0.5645, 0.25, 0.7112], ["O", "2e", 0.7589, 0.25, 0.239], ["O", "4f", 0.158, 0.0997, 0.8142], ["O", "4f", 0.2252, 0.5995, 0.4834], ["O", "4f", 0.2838, 0.1005, 0.1562]], "relaxed_in": "r²SCAN+U (U = 2.3 eV on Co)", "before_relaxation": {"source": "a measured one from the Crystallography Open Database", "space_group": "P2_1/m", "cell": {"a": 4.655, "b": 8.565, "c": 9.103, "beta": 97.8}, "sites": [["Li", "2a", 0, 0, 0], ["Co", "4f", 0.0379, 0.0671, 0.3346], ["P", "2e", 0.3325, 0.25, 0.8227], ["P", "2e", 0.4616, 0.25, 0.1433], ["P", "2e", 0.603, 0.25, 0.5361], ["O", "2e", 0.3001, 0.25, 0.4465], ["O", "2e", 0.5567, 0.25, 0.9743], ["O", "2e", 0.5657, 0.25, 0.7111], ["O", "2e", 0.7615, 0.25, 0.2385], ["O", "4f", 0.1596, 0.1006, 0.814], ["O", "4f", 0.2267, 0.6002, 0.4849], ["O", "4f", 0.2861, 0.1012, 0.1564]]}}, "notes_on_the_results": {"notes": ["Through its 4 O, Li shares edges with 2 Co, and corners with 4 P. Through its 6 O, Co shares edges with 1 Li and 2 Co, and corners with 6 P. Through its 4 O, P1 shares corners with 2 Li, 2 Co and 2 P (P–O–P 125 to 144°). Through its 4 O, P2 shares corners with 2 Li, 4 Co and 1 P (P–O–P 125°). Through its 4 O, P3 shares corners with 6 Co and 1 P (P–O–P 144°).", "The relaxed crystal is itself among the listed phases, one from the Materials Project, and the Materials Project or the COD lists a sample in its space group.", "Occupations of the d shells' natural orbitals, out of 1 for each spin, with U = 2.3 eV on Co: Co, majority 1.00 × 4, 0.99 and minority 1.00, 0.99, 0.10, 0.09, 0.03.", "The electrons with a U may settle in several states, and this is the lowest that a search found in this cell."]}, "run_times": {"relaxation_and_ground_state": ["The learned potential PET-OMat, first guess at the structure, which DFT may not use (32 atoms): 9 s on 4 vCPUs (Intel Xeon).", "r²SCAN+U single point, 27 runs (spin-polarised): from 15 s (32 atoms, 32 k-points, light settings) to 1.8 min (32 atoms, 120 k-points) on 16 vCPUs (AMD EPYC), summing to 13 min.", "r²SCAN+U single point (32 atoms, 45 k-points, light settings): 30 s on 4 vCPUs (AMD EPYC).", "r²SCAN+U search for the lowest filling of the orbitals, 2 runs (spin-polarised, light settings): 2.2 min (64 atoms, 4 k-points) and 21 min (32 atoms, 8 k-points) on 4 vCPUs (AMD EPYC).", "r²SCAN+U relaxation (32 atoms, 45 k-points, spin-polarised, 7 steps): 49 s on 16 vCPUs (AMD EPYC).", "r²SCAN+U single point with band energies, 2 runs (64 atoms, 60 k-points, spin-polarised): 2.7 min (bands at 49 k-points) and 3.7 min (bands at 68 k-points) on 16 vCPUs (AMD EPYC).", "Together these used 7.1 vCPU-hours."]}}